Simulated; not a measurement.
{"formula": "CuTa2Se6", "space_group": "C2/m", "property": "relaxed structure and formation energy", "method": {"name": "r²SCAN+rVV10", "program": "dft", "known_error": "On layered crystals in our tests, it missed measured formation enthalpies by 0.08 eV per atom and volumes by 1.9% on average. Its competing phases and elements may have used any of our builds. Put on one zero, their energies agreed within 0.13 meV per atom in nine of ten, but about one magnetic run in fifty ended in another state."}, "notes": ["A learned potential took the relaxation's first steps, and DFT finished it. No distortion of lower symmetry was looked for, except any that an order of spins or orbitals brings, so the crystal may be unstable against one.", "The values with spin–orbit coupling rest on a further run, with no atom moved. All the others leave it out.", "The hull is built from a list of measured and predicted phases of these elements, in the same method. Most of those were relaxed by a learned potential and then loosely by DFT, which in a few left the potential's cell as it was.", "In our tests the cohesive energies of 22 transition metals missed by 0.4 eV per atom on average, and a compound carries its elements' errors in proportion.", "The states at the Fermi level are averaged over about 0.1 eV.", "A label such as Se1 counts that element's sites, in the structure's order.", "The formation energy is relative to fcc Cu, bcc Ta and trigonal Se.", "Our list of phases has no other structure of this formula, so none was compared."], "values": {"formation_energy_eV_per_atom": -0.67, "energy_above_hull_meV_per_atom": 62, "cohesive_energy_eV_per_atom": 4.78, "band_gap_eV": 0.0, "states_at_fermi_level_per_eV_per_atom": 0.45, "unenhanced_sommerfeld_coefficient_mJ_per_K2_per_mol_of_atoms": 1.07, "density_g_per_cm3": 7.46, "volume_Å3_per_atom": 22.23, "magnetic_order": "none", "formation_energy_with_spin_orbit_eV_per_atom": -0.667, "band_gap_with_spin_orbit_eV": 0.0, "states_at_fermi_level_with_spin_orbit_per_eV_per_atom": 0.46, "dimensions_of_bonding": 2, "is_polar": false, "nearest_neighbours_Å": {"Cu–Se": 2.38, "Ta–Se": 2.6}, "neighbours": {"Cu": "4 Se (2 at 2.38 and 2 at 2.41 Å) and 4 Ta at 3.30 Å [CuSe₄ square, angles 87 to 93°]", "Ta": "7 Se (2 at 2.60, 4 at 2.62 and 1 at 2.75 Å) and 2 Cu at 3.30 Å", "Se1": "1 Cu at 2.38 Å and 2 Ta at 2.62 Å", "Se2": "1 Cu at 2.41 Å and 2 Ta at 2.60 Å", "Se3": "3 Ta (2 at 2.62 and 1 at 2.75 Å)"}, "shortest_distances_of_other_pairs_Å": {"Cu–Cu": 3.39, "Ta–Ta": 3.39}, "lowest_mixture_of_other_formulas": [{"formula": "CuTaSe3", "space_group": "Pnma", "share_of_atoms": 0.556, "formation_energy_eV_per_atom": -0.708, "structure_is_by_analogy": true}, {"formula": "TaSe3", "space_group": "P2_1/m", "share_of_atoms": 0.444, "formation_energy_eV_per_atom": -0.762, "structure_is_from": "the Materials Project"}], "energy_above_that_mixture_meV_per_atom": 62}, "structure": {"cell": {"a": 12.67, "b": 3.39, "c": 10.573, "beta": 118.23}, "sites": [["Cu", "2a", 0, 0, 0], ["Ta", "4i", 0.3179, 0, 0.7097], ["Se", "4i", 0.0073, 0, 0.2295], ["Se", "4i", 0.2154, 0, 0.1267], ["Se", "4i", 0.3431, 0, 0.4652]], "relaxed_in": "r²SCAN+rVV10", "before_relaxation": {"source": "a calculated one from the Alexandria database", "space_group": "C2/m", "cell": {"a": 14.02, "b": 3.405, "c": 11.464, "beta": 124.68}, "sites": [["Cu", "2a", 0, 0, 0], ["Ta", "4i", 0.3203, 0, 0.7077], ["Se", "4i", 0.011, 0, 0.2175], ["Se", "4i", 0.2114, 0, 0.1446], ["Se", "4i", 0.3387, 0, 0.4791]]}}, "notes_on_the_results": {"notes": ["Through its 4 Se, Cu shares edges with 4 Ta. Through its 7 Se, Ta shares faces with 2 Ta, and edges with 2 Cu and 2 Ta.", "The strongest bonds, judged by their lengths, form layers, and the shortest contact between those is Se–Se at 3.61 Å.", "No lower state came from starting with parallel or opposed spins."]}, "run_times": {"relaxation_and_ground_state": ["The learned potential PET-MAD, first guess at the structure, which DFT may not use (9 atoms): 10 s on 4 vCPUs (Intel Xeon).", "r²SCAN+rVV10 single point (9 atoms, 48 k-points, spin-polarised): 17 s on 4 vCPUs (AMD EPYC).", "r²SCAN+rVV10 single point, 10 runs (light settings): from 6 s (9 atoms, 240 k-points) to 30 s (18 atoms, 120 k-points, spin-polarised) on 16 vCPUs (AMD EPYC), summing to 2.5 min.", "r²SCAN+rVV10 relaxation, 3 runs (9 atoms): from 17 s (432 k-points, 4 steps) to 22 s (225 k-points, 9 steps) on 16 vCPUs (AMD EPYC), summing to 57 s.", "r²SCAN+rVV10 single point with band energies (9 atoms, 240 k-points, bands at 314 k-points): 16 s on 16 vCPUs (AMD EPYC).", "r²SCAN+rVV10 single point with density of states (9 atoms, 108 k-points, 864-point k-mesh for the density of states): 15 s on 16 vCPUs (AMD EPYC).", "r²SCAN+rVV10+SOC single point with density of states (9 atoms, 108 k-points, 864-point k-mesh for the density of states): 38 s on 16 vCPUs (AMD EPYC).", "Together these used 76 vCPU-minutes."]}}